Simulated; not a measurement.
{"formula": "HfAgB", "space_group": "P-3m1", "property": "optical response and colour of a metal", "method": {"name": "r²SCAN", "program": "dft", "known_error": "In our tests on 21 metals, its reflectance near 633 nm missed the measured one by 4 percentage points in the median, but by 19 to 28 in copper, TiN and AuAl₂, and in an earlier test by 38 in VN."}, "notes": ["The spectrum is that of independent particles, without local fields or spin–orbit coupling. The free electrons' damping isn't calculated, but taken as 0.1 eV. The transitions between bands are smeared by 0.1 eV, and their lifetimes, which would smooth peaks and dips, are left out.", "A reflectance is a flat surface's at normal incidence, and the colour is that of its mirror reflection in daylight. They and ε are means over polarisations. The film is free-standing and has that mean ε, and the sunlight is AM1.5G. The sphere is far smaller than the wavelength, and a value for a range is a mean over photon energy.", "r²SCAN puts the filled d bands of Ag too high, so any transitions from them begin too low, in a true metal by some tenths of an eV.", "The lowest plasmon is taken as the first energy at which ε₁ rises through zero with an ε₂ under 2, or under 5 if that zero is sharp. The strongest peak of energy loss can lie far higher. Over 8 eV ε₁ often grazes zero, so the plasmon can be many eV wide, and another zero could have counted. Its energy hasn't been tested against measurement."], "values": {"unscreened_plasma_energy_of_free_electrons_eV": 2.79, "least_unscreened_plasma_energy_over_polarisations_eV": 2.58, "polarisation_of_plasmon_and_onset": "across c", "lowest_plasmon_eV": 16.2, "interband_onset_eV": null, "reflectance_percent": {"450 nm": 44, "550 nm": 57, "633 nm": 65, "650 nm": 65}, "permittivity_at_633_nm": {"ε1": -9.8, "ε2": 17}, "interband_ε2": {"0.5 eV": 118, "0.75 eV": 81, "1 eV": 37, "1.25 eV": 26, "1.5 eV": 27, "2 eV": 16, "3 eV": 8.7, "5 eV": 7.4}, "plasmonic_quality_−ε1/ε2_at_633_nm": 0.57, "colour_CIELAB": {"L*": 80, "a*": 3, "b*": 14, "C*": 14}, "sunlight_absorbed_by_an_opaque_piece_percent": 39, "daylight_through_a_10_nm_film_percent": 34, "width_of_hyperbolic_range_eV": 0.0, "absorption_of_a_small_sphere_in_water_um2_per_um3": {"400 to 700 nm": 23, "700 to 1350 nm": 4.3}, "mean_interband_ε2_from_800_to_2500_nm": 57}, "structure": {"cell": {"a": 3.134, "c": 10.378}, "sites": [["Hf", "2c", 0, 0, 0.1634], ["Ag", "2d", "1/3", "2/3", 0.3907], ["B", "2d", "1/3", "2/3", 0.9989]], "relaxed_in": "r²SCAN", "starting_structure": "a calculated one from the Alexandria database"}, "ground_state": {"method": "r²SCAN", "program": "dft", "energy_above_hull_meV_per_atom": 85, "magnetic_order": "none"}, "notes_on_the_results": {"notes": ["The free electrons' plasma energy is 2.79 eV (2.9 across c and 2.6 along c). The plasmon is given for light polarised across c, where the crystal conducts best. That polarisation's ε₁ first rises through zero at 0.22 eV, but with an ε₂ of 158 that is too damped to count as a plasmon. The lowest zero that is sharp, or has little loss, is the plasmon at 16.20 eV.", "Up to 8 eV, the mean ε₂ of the transitions between bands has local peaks of 142 at 0.6 eV, 11 at 4.1 eV and 6.7 at 7.0 eV. For light polarised across c, the ε₂ of the transitions between bands is already over 1 at 0.3 eV, the lowest energy that is looked at, so no onset is given. A clear window, in which it stays under 1 just above the plasmon, is looked for only where the plasmon lies under 5 eV.", "Between 0.5 and 5 eV, a small sphere of it in water absorbs with its most prominent peak at 3.20 eV, where its cross-section for each volume is 35 μm² per μm³ and ε is 0.34 + 6.6i. By 5 eV that cross-section has risen further, to 63. The sphere's plasmon needs ε₁ near −3.5 and a small ε₂.", "From 4.23 eV to 6.28 eV, ε₁ is negative for one polarisation and positive for another, and that is the widest of several such stretches. But to count as hyperbolic it has to be larger in size than ε₂ in both, and no such range is 0.05 eV wide. Within that stretch it comes nearest at 5.24 eV, where ε is −2.3 + 6.2i across c and 1.5 + 6.5i along c."]}, "run_times": {"this_property": ["r²SCAN single point with independent-particle optics (6 atoms, 960 k-points, 87 bands, k·p interpolation between the k-points): 73 s on 4 vCPUs (Intel Xeon)."]}}